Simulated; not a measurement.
{"formula": "SrFeC", "space_group": "P4/nmm", "property": "band gap", "method": {"name": "HSE06, without phonons or spin–orbit coupling", "program": "dft", "known_error": "In our tests HSE06 closed several narrow gaps, of up to 0.3 eV, and an optical one of 0.75 eV. A zero can also be false where the real crystal has a lower symmetry."}, "notes": ["The remaining notes are on the crystal's structure and ground state.", "r²SCAN puts the magnetic metals Cr, Fe and Co too low in energy beside many of their compounds, so one that has been made can seem unstable, most of all where that element is among its competing phases.", "r²SCAN+rVV10 can give a metal moments that are too large, or that the real one lacks, and can choose the wrong order."], "caution": "Some of these results are doubtful; see the notes after them.", "structure": {"origin_choice": 2, "cell": {"a": 3.528, "c": 8.724}, "sites": [["Sr", "2c", 0.25, 0.25, 0.29], ["Fe", "2a", 0.75, 0.25, 0], ["C", "2c", 0.25, 0.25, 0.9048]], "relaxed_in": "r²SCAN+rVV10", "starting_structure": "a calculated one from the Open Quantum Materials Database"}, "values": {"band_gap_eV": 0.0}, "ground_state": {"method": "r²SCAN+rVV10", "program": "dft", "energy_above_hull_meV_per_atom": 168, "band_gap_eV": 0.0, "magnetic_order": "antiferromagnetic"}, "notes_on_the_results": {"notes": ["The valence and conduction bands overlap, by at least 0.34 eV.", "The moments change markedly in HSE06: one on Fe is 2.47 μB, against 1.49 μB in r²SCAN+rVV10."]}, "run_times": {"this_property": ["HSE06 single point with band energies (6 atoms, 128 k-points, bands at 5 k-points, spin-polarised): 47 s on 16 vCPUs (AMD EPYC).", "HSE06 single point (6 atoms, 128 k-points, spin-polarised): 38 s on 16 vCPUs (AMD EPYC).", "Together these used 23 vCPU-minutes."]}}